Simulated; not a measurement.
{"title": "NH₃ replacing F on (*Si)₂(*SiF)SiF, on Si(100)-(2×1), with one F on each dimer atom", "sort": "exchange of an end group", "process": "chemical etching, by neutral molecules or atoms in a vacuum, with no ions, light or solvent", "equation": "(*Si)₂(*SiF)SiF + NH₃(g) → (*Si)₂(*SiF)Si(NH₂) + HF(g)", "notation": "A star marks an atom that is bound to the rest of the solid, a dot a dangling bond, and (g) one molecule or atom in the gas.", "surface": "Si(100)-(2×1), with one F on each dimer atom.", "molecules": ["NH₃, ammonia"], "series": [{"series": "A molecule breaks one of a surface atom's bonds (the proton's relay: none; the surface: Si(100)-(2×1), with one F on each dimer atom; the site: 1; the bond: to F; the atom's end groups: F; the atom's bonds to the solid: 3)", "what_changes": "the etchant", "here": "NH₃"}, {"series": "A molecule breaks one of a surface atom's bonds (the etchant: NH₃; the proton's relay: none; the atom's end groups: F; the atom's bonds to the solid: 3; the kind of bond: an end group's)", "what_changes": "the surface and its site", "here": "Si(100)-(2×1), with one F on each dimer atom; site 1; (*Si)₂(*SiF)SiF; bond to F"}, {"series": "A molecule breaks one of a surface atom's bonds (the etchant: NH₃; the proton's relay: none; the surface: Si(100)-(2×1), with one X on each dimer atom; the site: 1; the bond: to X; the atom's end groups: X; the atom's bonds to the solid: 3)", "what_changes": "the halogen X", "here": "F"}], "method": {"slab": "The slab was cut from the bulk crystal, with 7 atomic layers and an H-capped back. The lowest 2 layers and their H are held. For this record DFT relaxed all but the 32 held atoms of the slab's 80 (Si₅₆H₁₆F₈), in a periodic cell of 10.87 by 10.87 Å at 90° (1.18 nm²) that is 25 Å high. The cell's sides and the held atoms' places were set beforehand, with our DFT code, another plane-wave PAW code.", "dft": "Plane-wave PAW DFT in VASP 6.6.1, with a cutoff of 500 eV, a 2×2 mesh of k-points shifted from Γ by 0.5 and 0.5 of a step, Gaussian smearing of 0.01 eV and a dipole correction. Each gas is one molecule in a box, at the same cutoff. The PAW datasets are VASP's F_GW_new, H_GW, N_GW_new and Si, whose projectors are applied in real space on slabs. Structures were converged on r²SCAN+rVV10's own forces, to 0.03 eV/Å unless a doubt says otherwise, by our optimiser, in which a learned potential only chooses the next point. Each energy is then a single point from a fresh start, with its total moment held at a whole number. Where a closed shell on a slab had orbitals that polarise easily, or a narrow gap, a start with opposed moments was tried too, and a triplet if that won, if the gap was narrow or, in r²SCAN+rVV10, if one atom had filled and empty levels close together. A molecule with a small gap was tried at other total moments. Other methods began from r²SCAN+rVV10's moments, and on a slab kept an open shell's total. The lowest state is given, and that search can miss a lower one. The values in HSE06-D3(BJ), rev-vdW-DF2 and RPBE are such single points on r²SCAN+rVV10's structures, and not those methods' own minima or saddles. RPBE has no dispersion term, so can put a state that dispersion binds, as it does a large adsorbed molecule, far too high. Short launches in RPBE start each run, seed its spins, and print the charges of r²SCAN+rVV10's orbitals, which they then hold still. Their energies and forces, of which VASP can warn, aren't used. HSE06's exact exchange is on VASP's coarser grid (PRECFOCK = Fast), which by an estimate puts about 1% of such cases off by 0.02 to 0.05 eV, or over 10% of a small value.", "search": "Paths were searched with the potential PET-MAD (PET-MAD-S 1.6, learned from r²SCAN without spin), with D3(BJ) added. From 1 choice of reacting atoms it relaxed 103 poses with the bonds half made, tried to climb from 9 of them to saddles, and drove the bonds from 10 other starts, and found 18 paths, repeats included. 4 of the lowest paths were then tried in DFT. The record gives one that runs downhill from the gas if there is one, and otherwise the lowest, preferring those without side reactions. Each saddle has a negative curvature in DFT, and was followed down on both sides. A lower path, or another reaction altogether, may exist. Any barrier between the gas and the path's start wasn't searched for in DFT. Beside those counts, a second search from 25 new starts, with another learned potential, offered DFT one further path. The path that is given came from it. The lowest product was also sought by a second search, from new starts.", "clusters": "A value “on a cluster” is the slab's in HSE06-D3(BJ), plus the named method's less HSE06-D3(BJ)'s on H21F2NSi11, which is cut from each structure around the reacting atoms, with H on its 18 cut bonds. A gas is its own cluster. Those runs are PySCF's, all-electron and scalar-relativistic (X2C), with density fitting and no counterpoise correction. The functionals are in x2c-TZVPPall with added diffuse functions, and the VV10 and rVV10 terms are evaluated on densities that were converged without them. Whatever the cluster leaves out, such as most of a molecule's binding by dispersion, stays the hybrid's. As a test of the cut, the change from r²SCAN+rVV10 to HSE06-D3(BJ) in the barrier differs by 0.08 eV between cluster and slab, or 11% of that value. In six steps of deposition, ωB97M-V's values on a cluster lay a mean 0.07 eV (6%) from its values on the whole slab in our DFT code, mostly binding more, and 0.19 eV (25%) for one adsorption.", "zero_point_terms": "They are harmonic, from the vibrations of 9 atoms at and around the reacting bonds, with all the others held. DFT's are from central differences of 0.03 Å, which soften the turning of an X–H, so that a free H₂'s or HF's reads up to about 200i cm⁻¹. "}, "known_errors": ["Where 17 saddles from the same search were set against experiments, mostly for small molecules on silicon and metals, r²SCAN+rVV10's energy from the gas was off by 0.38 eV on average (70% of their mean size), and too low in 16. Against seven measured activation energies of eliminations from silanes, halodisilanes and germanes in the gas, r²SCAN+rVV10 with zero-point terms was off by 0.18 eV on average (8%), and missed our mark on the changes between like reactions (0.28 eV off, or about 100% of their mean size). On those molecules ωB97M-V (7%) and CCSD(T) (5%) met our marks. The highest step of one atom's removal didn't predict the measured activation energies of eight whole etches of Si and SiO₂, and missed our mark. Three of those, all by halogens or their atoms, had a stage for which no path to a stable product was found, and the other five were off by 0.8 eV on average (about 80%). These checks, and any counts of repeated searches, are from calculations in our DFT code, another code. The quickest 26 of 28 steps that were searched afresh in both codes had the same sort of outcome, though in one a search found only a part of the path. Their r²SCAN+rVV10 barriers and other energies differed by a mean 0.018 eV (under 2%), and by at most 0.05 eV but for two reaction energies (0.13 and 0.28 eV), whose searches probably found different products. The other 2 weren't compared.", "In a random 44 steps with a whole barrier, a harder search from another seed moved that by a mean 0.04 eV (3%), and lowered no highest saddle by over 0.05 eV, but in two it found only a barrier 0.3 or 0.5 eV (5 or 48%) higher. Of eight with a partial or stray path, it lowered one by 1.05 eV (75% of those barriers' mean). Of 11 with no barrier, it gave a saddle in one. ", "Energies are electronic ones, extrapolated to no smearing, with no zero-point, thermal or entropy terms and no spin–orbit coupling. They hold for this slab and coverage, and the slab's size wasn't varied for this case."], "reacting_bonds": {"mechanism_searched": "The reacting Si atom gains NH₂, and the F atom from which it parts gains H.", "site_and_mechanism": "directly", "bonds_to_form": ["Si49–N81", "F73–H82"], "bonds_to_break": ["N81–H82", "Si49–F73"]}, "outcome": "Two saddles were found on the path. The step's largest rise is from the adsorbed complex to the products apart.", "values": [{"quantity": "barrier", "definition": "The energy of saddle 1 less that of the adsorbed complex. It's the path's largest rise from a minimum to a later saddle. The path itself starts 0.20 eV above the latter, and no barrier between those two was calculated.", "eV": {"r²SCAN+rVV10": 0.72, "HSE06-D3(BJ)": 0.69, "rev-vdW-DF2": 0.56, "RPBE": 0.78, "ωB97M-V on a cluster": 0.63}}, {"quantity": "saddle's energy from the gas", "definition": "The energy of saddle 1 less that of the reactants apart. It's negative where the saddle lies below the gas's level.", "eV": {"r²SCAN+rVV10": 0.12, "HSE06-D3(BJ)": 0.16, "rev-vdW-DF2": 0.02, "RPBE": 0.7, "ωB97M-V on a cluster": 0.07}}, {"quantity": "reverse barrier", "definition": "The energy of saddle 1 less that of intermediate 1. It's the largest such rise on the way back from the path's end.", "eV": {"r²SCAN+rVV10": 0.49, "HSE06-D3(BJ)": 0.49, "rev-vdW-DF2": 0.41, "RPBE": 0.47, "ωB97M-V on a cluster": 0.39}}, {"quantity": "largest rise", "definition": "Each method's own largest rise from one state to a later one, between the reactants and the products, among the states that it calculated. In r²SCAN+rVV10 it's from the adsorbed complex to the products apart.", "eV": {"r²SCAN+rVV10": 1.16, "HSE06-D3(BJ)": 0.98, "rev-vdW-DF2": 1.03, "RPBE": 0.78, "ωB97M-V on a cluster": 1.07}}, {"quantity": "adsorption energy", "definition": "The energy of the adsorbed complex less that of the reactants apart. It's negative where the gas binds, before it reacts. Only places near the reacting sites were searched.", "eV": {"r²SCAN+rVV10": -0.6, "HSE06-D3(BJ)": -0.53, "rev-vdW-DF2": -0.54, "RPBE": -0.08, "ωB97M-V on a cluster": -0.55}}, {"quantity": "reaction energy", "definition": "The energy of the products apart less that of the reactants apart. It's negative where the step releases energy. The surface after was relaxed from this path's end, and may not be in its lowest form.", "eV": {"r²SCAN+rVV10": 0.56, "HSE06-D3(BJ)": 0.45, "rev-vdW-DF2": 0.49, "RPBE": 0.63, "ωB97M-V on a cluster": 0.52}}, {"quantity": "reaction energy before anything leaves", "definition": "The energy of the path's end less that of the reactants apart.", "eV": {"r²SCAN+rVV10": -0.03, "HSE06-D3(BJ)": -0.02, "rev-vdW-DF2": -0.05, "RPBE": 0.59, "ωB97M-V on a cluster": -0.01}}, {"quantity": "desorption energy of what leaves", "definition": "The energy of the products apart less that of the path's end. It includes the surface's relaxation afterwards, and no barrier to it was searched for.", "eV": {"r²SCAN+rVV10": 0.59, "HSE06-D3(BJ)": 0.47, "rev-vdW-DF2": 0.54, "RPBE": 0.04, "ωB97M-V on a cluster": 0.52}}], "notes": ["A separate search over sites and conformers found no product of this equation alone that lies more than 0.05 eV below this path's."], "states": {"about": "All of these are r²SCAN+rVV10's, unless a key names another method. An atom's number is its place in the cell, and a bonded neighbour is any atom within about 1.3 times the sum of the covalent radii, which at a saddle can be a mere contact. Energies count from the surface before the step, with any arriving gas far away. An imaginary wavenumber is from DFT's curvature along a direction that the optimiser's model gave, so its size is roughly a lower limit. Stiff vibrations are the harmonic ones above 1300 cm⁻¹, of the atoms around the reacting bonds alone. A slab's gap and edges are those of the whole thin slab at its k-points, surface states and underside included, so they aren't the material's own. Those points omit Γ, so they can overstate even the slab's gap, and serve only to compare states. Where a molecule has no bound empty level, its LUMO is a state of its box. The dipole is the whole cell's, and is positive where its positive end is on top. Bader's charges are left out where their basins were doubtful, and on a slab with covalent bonds between like atoms, where their signs can mislead. Hirshfeld's are on another scale, and are usually several times smaller. ", "in_order": [{"state": "the surface before the step", "is": "a minimum", "lengths_Å": {"Si49–F73": 1.6}, "bonded_neighbours_Å": {"Si49": "F73 1.60, Si41 2.35, Si48 2.35, Si52 2.42", "F73": "Si49 1.60"}, "hirshfeld_charges_e": {"Si49": 0.19, "F73": -0.18}, "gap_eV": {"r²SCAN+rVV10": 1.43, "HSE06-D3(BJ)": 1.88}, "band_edges_from_the_vacuum_eV": {"r²SCAN+rVV10": {"highest_filled": -6.77, "lowest_empty": -5.34}, "HSE06-D3(BJ)": {"highest_filled": -7.12, "lowest_empty": -5.24}}, "dipole_e_Å": -1.02}, {"state": "the arriving gas", "is": "a molecule of NH₃", "lengths_Å": {"N81–H82": 1.01}, "stiff_vibrations_per_cm": [1663, 1665, 3449, 3570, 3574], "bonded_neighbours_Å": {"N81": "H83 1.01, H82 1.01, H84 1.01", "H82": "N81 1.01"}, "hirshfeld_charges_e": {"N81": -0.3, "H82": 0.1}, "homo_lumo_gap_eV": {"r²SCAN+rVV10": 6.21, "HSE06-D3(BJ)": 6.75}}, {"state": "the adsorbed complex", "is": "a minimum off the path, the lowest that was found with the gas whole, which may lie at another site", "energy_eV": -0.6, "lengths_Å": {"N81–H82": 1.02, "H82–F73": 2.24, "N81–Si51": 3.17}, "stiff_vibrations_per_cm": [1633, 1662, 3446, 3561, 3571], "bonded_neighbours_Å": {"Si51": "F75 1.61, Si46 2.35, Si43 2.36, Si56 2.42", "F73": "Si49 1.61", "N81": "H84 1.01, H83 1.01, H82 1.02", "H82": "N81 1.02"}, "hirshfeld_charges_e": {"Si51": 0.19, "F73": -0.18, "N81": -0.25, "H82": 0.1}, "gap_eV": {"r²SCAN+rVV10": 1.46, "HSE06-D3(BJ)": 1.91}, "dipole_e_Å": -0.61}, {"state": "the path's start", "is": "a minimum", "energy_eV": -0.4, "lengths_Å": {"Si49–N81": 2.0, "F73–H82": 2.2, "N81–H82": 1.02, "Si49–F73": 1.7}}, {"state": "saddle 1", "is": "a saddle", "energy_eV": 0.12, "lengths_Å": {"Si49–N81": 1.89, "F73–H82": 1.66, "N81–H82": 1.05, "Si49–F73": 2.36}, "angles_deg": {"H82–N81–Si49": 97, "F73–Si49–N81": 70, "N81–H82–F73": 128, "Si49–F73–H82": 66}, "stiff_vibrations_per_cm": [1583, 1630, 2997, 3437, 3506], "bonded_neighbours_Å": {"Si49": "N81 1.89, Si48 2.32, Si41 2.32, Si52 2.45", "F73": "none", "N81": "H83 1.02, H84 1.02, H82 1.05, Si49 1.89", "H82": "N81 1.05"}, "hirshfeld_charges_e": {"Si49": 0.16, "F73": -0.3, "N81": -0.12, "H82": 0.13}, "gap_eV": {"r²SCAN+rVV10": 1.4, "HSE06-D3(BJ)": 1.86}, "dipole_e_Å": -0.28}, {"state": "intermediate 1", "is": "a minimum", "energy_eV": -0.36, "lengths_Å": {"Si49–N81": 1.9, "F73–H82": 1.69, "N81–H82": 1.04, "Si49–F73": 3.26}, "stiff_vibrations_per_cm": [1365, 1610, 1639, 3102, 3414, 3479], "bonded_neighbours_Å": {"Si49": "N81 1.90, Si41 2.33, Si48 2.33, Si52 2.41", "F73": "Si54 1.75", "N81": "H83 1.02, H84 1.02, H82 1.04, Si49 1.90", "H82": "N81 1.04"}, "hirshfeld_charges_e": {"Si49": 0.14, "F73": -0.2, "N81": -0.11, "H82": 0.13}, "gap_eV": {"r²SCAN+rVV10": 1.32, "HSE06-D3(BJ)": 1.75}, "dipole_e_Å": -0.32, "other_bonds_since_the_reactants": "Si54–F73 formed"}, {"state": "saddle 2", "is": "a saddle", "energy_eV": -0.03, "lengths_Å": {"Si49–N81": 1.81, "F73–H82": 1.13, "N81–H82": 1.29, "Si49–F73": 2.93}, "angles_deg": {"H82–N81–Si49": 95, "F73–Si49–N81": 55, "N81–H82–F73": 162, "Si49–F73–H82": 48}, "stiff_vibrations_per_cm": [1437, 1440, 1580, 3438, 3517], "bonded_neighbours_Å": {"Si49": "N81 1.81, Si41 2.34, Si48 2.34, Si52 2.40", "F73": "H82 1.13", "N81": "H84 1.02, H83 1.02, H82 1.29, Si49 1.81", "H82": "F73 1.13, N81 1.29"}, "hirshfeld_charges_e": {"Si49": 0.15, "F73": -0.22, "N81": -0.18, "H82": 0.1}, "gap_eV": {"r²SCAN+rVV10": 1.41, "HSE06-D3(BJ)": 1.87}, "dipole_e_Å": -0.49}, {"state": "the path's end", "is": "a minimum", "energy_eV": -0.03, "lengths_Å": {"Si49–N81": 1.8, "F73–H82": 1.06, "N81–H82": 1.39, "Si49–F73": 2.91}, "stiff_vibrations_per_cm": [1313, 1571, 1649, 3446, 3525], "bonded_neighbours_Å": {"Si49": "N81 1.80, Si41 2.35, Si48 2.35, Si52 2.40", "F73": "H82 1.06", "N81": "H84 1.02, H83 1.02, Si49 1.80", "H82": "F73 1.06"}, "hirshfeld_charges_e": {"Si49": 0.15, "F73": -0.2, "N81": -0.2, "H82": 0.1}, "gap_eV": {"r²SCAN+rVV10": 1.42, "HSE06-D3(BJ)": 1.87}, "dipole_e_Å": -0.52}, {"state": "the surface after the step", "is": "a minimum", "lengths_Å": {"Si49–N81": 1.71}, "stiff_vibrations_per_cm": [1563, 3516, 3609], "bonded_neighbours_Å": {"Si49": "N81 1.71, Si41 2.35, Si48 2.35, Si52 2.44", "N81": "H84 1.01, H83 1.01, Si49 1.71"}, "hirshfeld_charges_e": {"Si49": 0.16, "N81": -0.29}, "gap_eV": {"r²SCAN+rVV10": 1.44, "HSE06-D3(BJ)": 1.89}, "band_edges_from_the_vacuum_eV": {"r²SCAN+rVV10": {"highest_filled": -6.22, "lowest_empty": -4.79}, "HSE06-D3(BJ)": {"highest_filled": -6.58, "lowest_empty": -4.69}}, "dipole_e_Å": -0.65}, {"state": "the leaving gas", "is": "a molecule of HF", "lengths_Å": {"F73–H82": 0.92}, "stiff_vibrations_per_cm": [4049], "bonded_neighbours_Å": {"F73": "H82 0.92", "H82": "F73 0.92"}, "hirshfeld_charges_e": {"F73": -0.22, "H82": 0.22}, "homo_lumo_gap_eV": {"r²SCAN+rVV10": 9.72, "HSE06-D3(BJ)": 10.73}}]}, "structures": {"about": "Positions in Å of the reacting groups and the atoms that hold them, with the vacuum along +z. The minima and saddles are r²SCAN+rVV10's. The slab is periodic in its plane, so two bonded atoms may be printed a cell apart.", "the path's start": "Si41 4.15 6.73 13.69; Si48 1.42 4.00 13.69; Si49 2.99 5.17 15.00; Si52 4.80 3.36 14.89; F73 1.85 6.31 15.51; N81 3.20 4.93 16.98; H82 2.56 5.56 17.46; H83 3.02 3.97 17.27; H84 4.16 5.13 17.28", "saddle 1": "Si41 4.15 6.77 13.66; Si48 1.38 4.00 13.66; Si49 3.12 5.04 14.80; Si52 4.84 3.31 14.90; F73 1.46 6.70 15.00; N81 2.76 5.40 16.62; H82 2.03 6.13 16.46; H83 2.38 4.61 17.14; H84 3.55 5.78 17.14", "saddle 2": "Si41 4.14 6.73 13.68; Si48 1.43 4.02 13.68; Si49 3.25 4.91 14.86; Si52 4.95 3.21 14.91; F73 1.19 6.95 15.29; N81 2.67 5.48 16.48; H82 1.82 6.33 16.01; H83 2.21 4.78 17.05; H84 3.37 5.95 17.05", "the path's end": "Si41 4.14 6.72 13.70; Si48 1.43 4.02 13.70; Si49 3.26 4.89 14.89; Si52 4.96 3.19 14.90; F73 1.23 6.92 15.33; N81 2.73 5.43 16.51; H82 1.81 6.34 16.01; H83 2.27 4.72 17.08; H84 3.44 5.88 17.08"}, "run_times": ["search for the step's paths with the learned potential PET-MAD and D3(BJ) (84 atoms): 2,047 s on 16 vCPUs (AMD EPYC).", "starts for a second search with the learned potential PET-MAD and D3(BJ) (84 atoms): 333 s on 8 vCPUs (AMD EPYC).", "searches for saddles and their ends with a learned potential, and not DFT (84 atoms): 26 s on one shared H100.", "single points on a second search's paths with the learned potential PET-MAD and D3(BJ) (84 atoms): 65 s on 4 vCPUs (AMD EPYC).", "search for the lowest product with the learned potential PET-MAD and D3(BJ) (84 atoms): 410 s on 16 vCPUs (AMD EPYC).", "first guesses at the step's saddles with the learned potential PET-MAD and D3(BJ) (84 atoms): 403 s on 16 vCPUs (AMD EPYC).", "relaxations with a learned potential, and not DFT (82 atoms): 22 s on one shared H100.", "checks of the proposed structures with the learned potential PET-MAD and D3(BJ) (84 atoms): 31 s on 8 vCPUs (AMD EPYC).", "single points of a molecule or a capped cluster in HSE06-D3(BJ), ωB97M-V, r²SCAN+rVV10, in a triple-zeta basis, in PySCF, 7 runs (31 to 35 atoms): 349 to 608 s each on 16 vCPUs (AMD EPYC).", "single points of a molecule or a capped cluster in HSE06-D3(BJ), ωB97M-V, r²SCAN+rVV10, in a triple-zeta basis, in PySCF, 2 runs (2 to 4 atoms): 7 to 16 s each on 8 vCPUs (AMD EPYC)."]}